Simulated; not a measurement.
{"formula": "GaVO3", "space_group": "Pnma", "property": "pair of antisites", "of": {"defect": "Ga and V on each other's sites", "charge": 0}, "method": {"name": "r²SCAN+U (U = 1 eV on V) supercell, relaxed in a fixed cell", "program": "dft", "known_error": "It wasn't checked against measurement; in our tests larger cells changed it by up to 0.52 eV, and may change it by more where the two atoms aren't neighbours or leave their sites."}, "notes": ["Only the neutral defect was calculated, though in a crystal with a gap a charged one may cost less.", "The remaining notes are on the crystal's structure and ground state.", "In our tests on oxides, the gap in r²SCAN with a U missed measured ones by 0.5 eV on average, and was about as often too wide as too narrow.", "r²SCAN+U can choose the wrong magnetic order, or give one to a crystal that really has none."], "caution": "The crystal's structure or ground state is in some doubt; see the notes after the results.", "structure": {"cell": {"a": 5.067, "b": 7.767, "c": 5.053}, "sites": [["Ga", "4c", 0.0117, 0.25, 0.4839], ["V", "4a", 0, 0, 0], ["O", "4c", 0.3758, 0.25, 0.3719], ["O", "8d", 0.1701, 0.5742, 0.3421]], "relaxed_in": "r²SCAN+U (U = 1 eV on V)", "starting_structure": "a calculated one from the Alexandria database"}, "values": {"energy_to_exchange_two_nearby_atoms_eV": null}, "ground_state": {"method": "r²SCAN+U", "program": "dft", "energy_above_hull_meV_per_atom": 109, "magnetic_order": "ferromagnetic"}, "notes_on_the_results": {"notes": ["Its energy isn't settled. Of the 15 atoms over 5.1 Å away, it moves 1 by more than the 0.5 Å that is allowed. The largest such move is O's 0.51 Å, so the supercell may be too small for it, or the crystal unstable. The crystal itself has a lower form, into which the defect lets it relax. With both atoms back on their own sites, the supercell of 80 atoms relaxes to 8 meV per atom under the crystal, or 0.65 eV in all. There O has moved furthest, by 0.50 Å, and to within 0.1 Å the space group is Pna2_1. In a supercell of 80 atoms that repeats every 10.1 Å, the calculation gave −0.02 eV for the exchange of Ga–V (3.12 Å). The swap is set against the supercell relaxed without it, which lies 0.65 eV under the undistorted crystal. A lone swap's energy in this crystal may be very different, so nothing here counts as a value. A learned potential (PET-OMat) finds the crystal itself ready to distort, as DFT does, so DFT started from the undistorted crystal. Other minima weren't looked for, and one may be lower.", "The remaining notes are on the crystal's structure and ground state.", "The crystal lies 109 meV per atom above another structure of this formula, one from our own calculations in space group C2/c."]}, "run_times": {"this_property": ["The learned potential PET-OMat, relaxations of a supercell with an antisite pair (80 atoms, 4 defect positions): 38 s on 16 vCPUs (AMD EPYC).", "r²SCAN+U relaxation in a fixed cell, 5 runs (80 atoms, 8 k-points, spin-polarised): from 86 s (7 steps) to 4.2 min (9 steps) on 16 vCPUs, summing to 14 min.", "r²SCAN+U single point, 9 runs (80 atoms, spin-polarised): from 42 s (8 k-points) to 5.1 min (3×3×3 k-mesh) on 16 vCPUs, summing to 27 min.", "r²SCAN+U single point, 2 runs (20 atoms, spin-polarised): 17 s (32 k-points) and 34 s (108 k-points) on 4 vCPUs (Intel Xeon).", "Together these used 11 vCPU-hours.", "Its runs, timed or not, include those on the perfect crystal."]}}